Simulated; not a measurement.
{"formula": "La2PtTe", "space_group": "R-3m", "property": "optical response and colour of a metal", "method": {"name": "r²SCAN+rVV10", "program": "dft", "known_error": "In our tests on 21 metals, its reflectance near 633 nm missed the measured one by 4 percentage points in the median, but by 19 to 28 in copper, TiN and AuAl₂, and in an earlier test by 38 in VN."}, "notes": ["The spectrum is that of independent particles, without local fields or spin–orbit coupling. The free electrons' damping isn't calculated, but taken as 0.1 eV. The transitions between bands are smeared by 0.1 eV, and their lifetimes, which would smooth peaks and dips, are left out.", "A reflectance is a flat surface's at normal incidence, and the colour is that of its mirror reflection in daylight. They and ε are means over polarisations. The film is free-standing and has that mean ε, and the sunlight is AM1.5G. The sphere is far smaller than the wavelength, and a value for a range is a mean over photon energy. The dip is the lowest clear local minimum from 390 to 750 nm, and its place is only rough.", "r²SCAN+rVV10 misplaces the f levels of La, so the transitions from or to them are unreliable.", "The lowest plasmon is taken as the first energy at which ε₁ rises through zero with an ε₂ under 2, or under 5 if that zero is sharp. The strongest peak of energy loss can lie far higher. Over 8 eV ε₁ often grazes zero, so the plasmon can be many eV wide, and another zero could have counted. Its energy hasn't been tested against measurement."], "values": {"unscreened_plasma_energy_of_free_electrons_eV": 2.36, "least_unscreened_plasma_energy_over_polarisations_eV": 1.65, "polarisation_of_plasmon_and_onset": "across c", "lowest_plasmon_eV": 12.9, "interband_onset_eV": null, "reflectance_percent": {"450 nm": 34, "550 nm": 24, "633 nm": 20, "650 nm": 21}, "permittivity_at_633_nm": {"ε1": 3.0, "ε2": 3.9}, "dip_in_reflectance": {"wavelength_nm": 600, "reflectance_percent": 19}, "interband_ε2": {"0.5 eV": 44, "0.75 eV": 21, "1 eV": 18, "1.25 eV": 11, "1.5 eV": 9.6, "2 eV": 3.5, "3 eV": 9.1, "5 eV": 6.9}, "colour_CIELAB": {"L*": 56, "a*": -1, "b*": -15, "C*": 15}, "sunlight_absorbed_by_an_opaque_piece_percent": 59, "daylight_through_a_10_nm_film_percent": 64, "width_of_hyperbolic_range_eV": 0.0, "absorption_of_a_small_sphere_in_water_um2_per_um3": {"400 to 700 nm": 9.2, "700 to 1350 nm": 13}, "mean_interband_ε2_from_800_to_2500_nm": 18}, "structure": {"cell": {"a": 4.289, "c": 23.168}, "sites": [["La", "6c", 0, 0, 0.2619], ["Pt", "3a", 0, 0, 0], ["Te", "3b", 0, 0, 0.5]], "relaxed_in": "r²SCAN+rVV10", "starting_structure": "a calculated one from the Alexandria database"}, "ground_state": {"method": "r²SCAN+rVV10", "program": "dft", "energy_above_hull_meV_per_atom": 34, "magnetic_order": "none"}, "notes_on_the_results": {"notes": ["The free electrons' plasma energy is 2.36 eV (2.6 across c and 1.6 along c). The plasmon is given for light polarised across c, where the crystal conducts best. That polarisation's ε₁ first rises through zero at 1.74 eV, but with an ε₂ of 4.4 that is too damped to count as a plasmon. With such a loss a zero counts only if its width is under a fifth of its energy, and this one's width is 0.62 eV. The lowest zero that is sharp, or has little loss, is the plasmon at 12.90 eV.", "Up to 8 eV, the mean ε₂ of the transitions between bands has local peaks of 18 at 3.4 eV and 10 at 5.8 eV. For light polarised across c, the ε₂ of the transitions between bands is already over 1 at 0.3 eV, the lowest energy that is looked at, so no onset is given. A clear window, in which it stays under 1 just above the plasmon, is looked for only where the plasmon lies under 5 eV.", "At 633 nm, by axis, ε is 3.6 + 2.8i across c and 1.8 + 6.2i along c. Depending on the polarisation, it reflects 16% across c and 29% along c, a contrast of 14 points by the unrounded values.", "Between 0.5 and 5 eV, a small sphere of it in water absorbs with its most prominent peak at 1.69 eV, where its cross-section for each volume is 22 μm² per μm³ and ε is −0.65 + 5.0i for the polarisation that absorbs most. By 5 eV that cross-section has risen further, to 61. The sphere's plasmon needs ε₁ near −3.5 and a small ε₂.", "From 3.53 eV to 4.40 eV, ε₁ is negative for one polarisation and positive for another, and that is the widest of several such stretches. But to count as hyperbolic it has to be larger in size than ε₂ in both, and no such range is 0.05 eV wide. Within that stretch it comes nearest at 3.80 eV, where ε is −2.1 + 12i across c and 7.0 + 11i along c.", "The remaining notes are on the crystal's structure and ground state.", "Spin–orbit coupling takes the ground state's density of states at the Fermi level from 0.41 to 0.26 per eV per atom."]}, "run_times": {"this_property": ["r²SCAN+rVV10 single point with independent-particle optics (4 atoms, 500 k-points, 92 bands, k·p interpolation between the k-points): 39 s on 4 vCPUs (AMD EPYC)."]}}